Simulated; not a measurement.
{"material": "amorphous SiO₂/largely crystalline HfO₂ with an oxide layer of 50% Hg and 50% Sc", "family": "dipole layers between amorphous silica and largely crystalline hafnia", "design": {"dopant": "Sc", "codopant": "Hg", "share": 50}, "added_cations_1e14_per_cm2": {"Hg": 3.63, "Sc": 3.63}, "method": "Learned potentials made this structure. NEP89 quenched the two films, and PET-MAD relaxed them, and then, with every mass set to 25 u, melted the middle of the stack at 5000 K, held it at 3200 K for 4.5 ps, cooled it to 1400 K in 9 ps and then to 100 K, and relaxed it. r²SCAN at 500 eV (PAW, Γ point, dipole correction) then relaxed it for up to 12 steps, towards 0.12 eV/Å. Atoms tagged 0 stayed where the potentials put them, and those tagged 2 moved as one body. The undoped stacks' and crystalline oxides' values were calculated beforehand in the DFT code, with the same PAW files. A threshold shift is the vacuum step of a blank, which is the same stack with a layer of HfO₂, less this stack's.", "check_against_measurements": {"summary": "This method missed its check against measured shifts twice. At first, against the stack with no layer, only three of La, Al, Y, Mg and Sc had the right sign, where four were asked. The blank was brought in after that, and Ti, Ta, Sr and three lanthanides were tried, the last with Y standing in for them in the melt. Differences between layers were then 0.32 V off (root mean square), where 0.25 was allowed and predicting no change gives 0.44. Against the blank, ten of the 11 shifts were too negative, and two of the three measured as positive weren't reproduced. The most negative shift was about twice the largest reported for it, and for the four new elements with negative measured shifts, differences were no better than predicting none. So the check supports a large change's direction, and not its size. Most measured doses are unknown, and two values are inferred from abstracts. The other elements, and the gap, thickness and energy, are unchecked.", "properties": {"threshold shift": {"bar": "missed, with differences between layers 0.32 V off, where 0.25 was allowed and predicting no change gives 0.44, and two of three measured positive shifts not reproduced", "least_change_taken_as_resolved": "0.75 V"}}}, "limits": "There is no silicon channel, gate metal or fixed charge, and the layer was put at the interface by hand. The potentials have no explicit long-range electrostatics. PET-MAD's energies favour large dipoles more than r²SCAN's do, so it probably exaggerates differences between layers. The slab's free faces can set its gap. The melt's height is fixed by an assumed volume for each oxide, which the added thickness mostly repeats.", "zero_of_the_shifts": "The blank only adds HfO₂ to HfO₂, which should shift nothing, yet its vacuum step lies 0.26 ± 0.05 V from that of the stack with no layer, for an unknown cause. So the zero of these shifts is unsure by about that much, and those from the blank were mostly more negative than the measured ones.", "failed": "Only 88 of the 128 cells gave a value, which is too few for a fair mean. Left out: 34 because the gap was under 0.2 eV; 6 because an atom of the melt reached an outer face.", "run_times": ["melt and quench of 2 cells with the learned potential PET-MAD, 64 runs (162 atoms): 2,800 to 8,957 s each on 4 vCPUs (AMD EPYC, Intel Xeon).", "r²SCAN relaxation, 122 runs (162 atoms): 133 to 1,452 s each on 16 vCPUs (AMD EPYC, Intel Xeon).", "HSE06 single point, 2 runs (162 atoms): 422 to 810 s each on 16 vCPUs (AMD EPYC, Intel Xeon)."]}